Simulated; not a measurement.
{"formula": "Cu2Ga2TeSe3", "space_group": "C2", "property": "relaxed structure and formation energy", "method": {"name": "r²SCAN", "program": "dft", "known_error": "On compounds other than oxides and halides in our tests, it missed measured formation enthalpies by 0.06 eV per atom and volumes by 1.6% on average. Its competing phases and elements may have used any of our builds. Put on one zero, their energies agreed within 0.13 meV per atom in nine of ten, but about one magnetic run in fifty ended in another state."}, "notes": ["A learned potential took the relaxation's first steps, and DFT finished it. No distortion of lower symmetry was looked for, except any that an order of spins or orbitals brings, so the crystal may be unstable against one.", "The values with spin–orbit coupling rest on a further run, with no atom moved. All the others leave it out.", "The hull is built from a list of measured and predicted phases of these elements, in the same method. Most of those were relaxed by a learned potential and then loosely by DFT, which in a few left the potential's cell as it was.", "In our tests the cohesive energies of 22 transition metals missed by 0.4 eV per atom on average, and a compound carries its elements' errors in proportion.", "A label such as Se1 counts that element's sites, in the structure's order.", "The formation energy is relative to fcc Cu, α-Ga, trigonal Te and trigonal Se.", "Our list of phases has no other structure of this formula, so none was compared.", "r²SCAN puts Cu's and Ag's filled d levels too high, so such a compound's gap is typically 0.6 to 1.1 eV too narrow, and can close."], "caution": "Some of these results are doubtful; see the notes after them.", "structure": {"cell": {"a": 12.648, "b": 5.708, "c": 5.725, "beta": 116.41}, "sites": [["Cu", "4c", 0.1316, 0, 0.8688], ["Ga", "4c", 0.1282, 0.5232, 0.388], ["Te", "2a", 0, 0.2506, 0], ["Se", "2b", 0, 0.7701, 0.5], ["Se", "4c", 0.2498, 0.2641, 0.7513]], "relaxed_in": "r²SCAN", "before_relaxation": {"source": "a calculated one from the Open Quantum Materials Database", "space_group": "C2", "cell": {"a": 12.741, "b": 5.771, "c": 5.772, "beta": 116.6}, "sites": [["Cu", "4c", 0.1306, 0, 0.8687], ["Ga", "4c", 0.129, 0.5231, 0.39], ["Te", "2a", 0, 0.2504, 0], ["Se", "2b", 0, 0.7717, 0.5], ["Se", "4c", 0.2499, 0.2623, 0.7555]]}}, "values": {"formation_energy_eV_per_atom": -0.503, "energy_above_hull_meV_per_atom": 14, "cohesive_energy_eV_per_atom": 3.42, "band_gap_eV": 0.57, "gap_is_direct": true, "least_direct_gap_eV": 0.57, "density_g_per_cm3": 5.66, "volume_Å3_per_atom": 23.13, "magnetic_order": "none", "formation_energy_with_spin_orbit_eV_per_atom": -0.5, "band_gap_with_spin_orbit_eV": 0.51, "least_direct_gap_with_spin_orbit_eV": 0.51, "dimensions_of_bonding": 3, "is_polar": true, "nearest_neighbours_Å": {"Cu–Se": 2.41, "Ga–Se": 2.44, "Cu–Te": 2.55}, "neighbours": {"Cu": "3 Se (1 at 2.41, 1 at 2.42 and 1 at 2.43 Å) and 1 Te at 2.55 Å [CuSe₃Te tetrahedron, angles 106 to 113°]", "Ga": "3 Se (1 at 2.44, 1 at 2.45 and 1 at 2.46 Å) and 1 Te at 2.60 Å [GaSe₃Te tetrahedron]", "Te": "2 Cu at 2.55 Å and 2 Ga at 2.60 Å", "Se1": "2 Cu at 2.41 Å and 2 Ga at 2.44 Å", "Se2": "2 Cu at 2.42 and 2.43 Å and 2 Ga at 2.45 and 2.46 Å"}, "shortest_distances_of_other_pairs_Å": {"Cu–Ga": 3.86, "Cu–Cu": 3.92, "Ga–Ga": 3.97}, "lowest_mixture_of_other_formulas": [{"formula": "CuGaSe2", "space_group": "I-42d", "share_of_atoms": 0.75, "formation_energy_eV_per_atom": -0.575, "structure_is_from": "the Materials Project"}, {"formula": "CuGaTe2", "space_group": "I-42d", "share_of_atoms": 0.25, "formation_energy_eV_per_atom": -0.345, "structure_is_from": "the Materials Project"}], "energy_above_that_mixture_meV_per_atom": 14}, "notes_on_the_results": {"notes": ["With a gap as narrow as this crystal's, r²SCAN can put the wrong valley lowest, as it does in Ge.", "Through its 1 Te and 3 Se, Cu shares corners with 4 Cu (Cu–Se/Te–Cu 108 to 114°) and 8 Ga. Through its 1 Te and 3 Se, Ga shares corners with 8 Cu and 4 Ga (Ga–Se/Te–Ga 107 to 109°).", "No moments survive from a start with parallel spins.", "The band gap is direct, at Γ."]}, "run_times": {"relaxation_and_ground_state": ["The learned potential PET-MAD, first guess at the structure, which DFT may not use (8 atoms): 16 s on 4 vCPUs (AMD EPYC).", "r²SCAN single point, 4 runs (8 atoms): from 11 s (72 k-points) to 30 s (256 k-points) on 4 vCPUs, summing to 85 s.", "r²SCAN relaxation (8 atoms, 96 k-points, 5 steps): 8 s on 16 vCPUs (AMD EPYC).", "r²SCAN single point with band energies (8 atoms, 128 k-points, bands at 172 k-points): 14 s on 16 vCPUs (AMD EPYC).", "r²SCAN single point with band energies (8 atoms, 128 k-points, bands at 5 k-points): 14 s on 4 vCPUs (AMD EPYC).", "r²SCAN+SOC single point with band energies (8 atoms, 72 k-points, bands at 11 k-points): 11 s on 16 vCPUs (AMD EPYC).", "Together these used 16 vCPU-minutes."]}}